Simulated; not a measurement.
{"formula": "Zn3As2", "space_group": "P4_2/nmc", "property": "relaxed structure and ground state", "method": {"name": "r²SCAN", "program": "VASP 6.6.1", "in_general": "The crystal is relaxed with density functional theory in VASP, a plane-wave PAW code, using r²SCAN, a meta-GGA functional, with spin. DFT starts from a learned potential's guess (PET-MAD or PET-OMat) where that lies near the starting structure, and from the starting structure too where the guess goes far. A few collinear magnetic orders are tried wherever a moment survives, and the relaxation keeps the starting symmetry unless such an order lowers it. All this is at 0 K, for perfectly ordered crystals, without zero-point energy, spin–orbit coupling, a Hubbard U or long-range dispersion forces. VASP gives the energies, forces and stresses, and our own optimiser moves the atoms and the cell, with the stress corrected for the finite cutoff."}, "structure": {"origin_choice": 2, "cell": {"a": 8.335, "c": 11.7}, "sites": [["Zn", "8g", 0.25, 0.0309, 0.1365], ["Zn", "8g", 0.25, 0.5022, 0.3948], ["Zn", "8g", 0.25, 0.5298, 0.8609], ["As", "4c", 0.75, 0.25, 0.001], ["As", "4d", 0.25, 0.25, 0.4961], ["As", "8f", 0.0016, 0.9984, 0.25]], "relaxed_in": "r²SCAN", "starting_structure": "a calculated one from the Materials Project", "before_relaxation": {"space_group": "P4_2/nmc", "origin_choice": 2, "cell": {"a": 8.327, "c": 11.736}, "sites": [["Zn", "8g", 0.25, 0.0304, 0.1362], ["Zn", "8g", 0.25, 0.5032, 0.3962], ["Zn", "8g", 0.25, 0.528, 0.8601], ["As", "4c", 0.75, 0.25, 0.0033], ["As", "4d", 0.25, 0.25, 0.4963], ["As", "8f", 0.0023, 0.9977, 0.25]]}}, "values": {"volume_Å3_per_atom": 20.32, "density_g_per_cm3": 5.65, "formation_energy_eV_per_atom": -0.221, "cohesive_energy_eV_per_atom": 2.24, "band_gap_eV": 0.22, "least_direct_gap_eV": 0.22, "magnetic_order": "none"}, "notes_on_the_results": {"notes": ["Relaxed Zn₃As₂: space group P4_2/nmc, 40 atoms in the primitive cell, 20.32 Å³ per atom, 5.65 g/cm³", "Neighbours: Zn1 has 4 As (1 at 2.46, 2 at 2.47 and 1 at 2.84 Å) and 3 Zn (1 at 3.04 and 2 at 3.14 Å) [ZnAs₄ tetrahedron, uneven bonds, angles 102 to 116°]. Zn2 has 4 As (2 at 2.41 and 2 at 2.68 Å) and 5 Zn (1 at 3.04, 2 at 3.14 and 2 at 3.17 Å) [ZnAs₄ tetrahedron, uneven bonds, angles 101 to 120°]. Zn3 has 4 As (1 at 2.45, 2 at 2.48 and 1 at 2.82 Å) and 2 Zn at 3.17 Å [ZnAs₄ tetrahedron, uneven bonds, angles 102 to 115°]. As1 has 6 Zn (2 at 2.41, 2 at 2.45 and 2 at 2.84 Å). As2 has 6 Zn (2 at 2.41, 2 at 2.46 and 2 at 2.82 Å). As3 has 6 Zn (2 at 2.47, 2 at 2.48 and 2 at 2.68 Å).", "Formation energy: −0.221 eV per atom, from hcp Zn (space group P6_3/mmc) and black As (space group Cmce, not its usual form).", "Cohesive energy: 2.24 eV per atom, from free atoms. The elements' own are Zn 1.46, As 2.86.", "Magnetism: no moments survive from a start with parallel spins.", "Band gap (r²SCAN): 0.22 eV, direct, at Γ."]}, "run_times": {"this_calculation": ["The learned potential PET-MAD, first guess at the structure, which DFT may not use (40 atoms): 9 s on 4 vCPUs (AMD EPYC).", "VASP, r²SCAN single point, 3 runs (40 atoms): from 11 min (8 k-points, spin-polarised, light settings) to 23 min (32 k-points) on 16 vCPUs, summing to 49 min.", "The learned potential PET-OMat, finite-difference Hessian to precondition DFT's relaxation (40 atoms): 12 s on 4 vCPUs (AMD EPYC).", "VASP, r²SCAN relaxation (40 atoms, 18 k-points, 10 steps): 95 min on 16 vCPUs (AMD EPYC).", "VASP, r²SCAN single point with band energies (40 atoms, 36 k-points, bands at 60 k-points): 55 min on 16 vCPUs (Intel Xeon).", "Together these used 53 vCPU-hours."]}}